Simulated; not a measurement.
{"guest": "F", "face": "ZrSi₂(021)", "about": "F on the face and between the atoms under it. That bears on whether it gathers at the face of a growing film of ZrSi2, or is buried in it. The face was cut from the crystal with a = 3.70, b = 14.79, c = 3.67 Å, with Si outermost.", "coverage": "3 F atoms in the cell, or 4.9 on each nm². One goes under the face while the others stay on their sites.", "method": "Plane-wave PAW DFT in VASP 6.6.1, with its usual datasets at 450 eV. rev-vdW-DF2 made the structures, from the proposals of the learned potential PET-MAD. RPBE, BEEF-vdW and r²SCAN+rVV10 are single points on those, with all lengths scaled to each one's own lattice. The face is an ideal one, in a small cell with no other defect, and energies are electronic unless they say otherwise. The slab is Zr16Si32, 12.2 Å thick with its lowest 16 atoms held, in a cell of 0.61 nm² by 25.7 Å. Its k-mesh is 3×3 for structures and 4×5 shifted for energies, which are extrapolated from a Gaussian smearing of 0.2 eV, and have a dipole correction. The slab's runs have no spin, and each state was tested for a magnet from one start in rev-vdW-DF2. Against rev-vdW-DF2's, lengths are +0.7% in RPBE, +0.0% in BEEF-vdW, -0.2% in r²SCAN+rVV10. A depth is measured from the surface that a ball of radius 4 Å traces as it rolls over the film's nuclei. An atom is on the face where that is negative, shallow down to 2.58 Å, and deep from there to 5.16 Å.", "search": "PET-MAD relaxed 64 layers on the lone atom's sites, and DFT 2 of them. The layer is the lowest whose atoms all stay apart and on the face. The atom that goes under is PET-MAD's most weakly bound, among those whose removal moves no other by over 0.9 Å, if there are any. PET-MAD relaxed 480 starts of that atom, on the face and under it, and found 43 minima that leave the other atoms on their sites. DFT relaxed the lowest few of each zone, and also started in up to three shallow holes where PET-MAD has no minimum. A zone's state is the lowest that ended there. Any structure in which whole planes of the film had slid was set aside, even if lower, since these values are for the unfaulted film. PET-MAD then tried 53 bands between near minima, and 48 pushes of the atom. A top is the highest saddle that DFT converged on the lowest route that was found between two states, and was followed down on both sides. A route may begin at any site on the face whose depth is less than −0.8 Å, since moves along the face are taken to be easier. A lower state or route may exist, and a hop this near the face needn't have the bulk's barrier. Last, as a test, each buried state with a film atom over 0.6 Å off its clean site was shaken at random, by about 0.08 Å an atom, and relaxed again. One such shake can miss an unstable state.", "known_errors": ["Our check against measurements, mostly quoted ones, had only lone atoms in pure metals, with no halogen and only two on a lattice site. It added the interstitials' zero-point energies. For the deepest H's energy against the enthalpy of solution in the bulk, in 14 cases (H), rev-vdW-DF2 was off by a mean 0.11 eV (24% of their mean size), and by 21% in the changes between them, which met our mark. The first figure is 42% in RPBE, 52% in BEEF-vdW and 23% in r²SCAN+rVV10. For the face's state against the deepest, beside the enthalpy of segregation, in 15 cases (C, S, Si and H), rev-vdW-DF2 was off by a mean 0.29 eV (23% of their mean size), and by 56% in the changes between them, which missed our mark. The first figure is 25% in RPBE, 25% in BEEF-vdW and 30% in r²SCAN+rVV10. Those on a lattice site were off by 0.70 eV (50%) and 0.75 eV (79%), against measurements that we had marked beforehand as weak.", "For the barriers against measured ones, most of which are of diffusion in the bulk and were set beside the inner hop's, in 15 cases (C, H, N and O), rev-vdW-DF2 was off by a mean 0.24 eV (18% of their mean size), and by 34% in the changes between them, which missed our mark. The first figure is 17% in RPBE, 19% in BEEF-vdW and 19% in r²SCAN+rVV10.", "In random samples, the differences between a case's states and tops moved by a mean 0.01 eV (1% of their mean size) and at most 0.10 eV, in 174 cases, with two more k-points each way in rev-vdW-DF2. Lone atoms' formation energies then moved by a mean 0.01 eV (1% of their mean size) and at most 0.14 eV, in 171 cases. The Bader charges' grid wasn't tested.", "Our DFT code, a second code with its own datasets, differed on the energies between states and tops by a mean 0.02 eV (1% of their mean size) and at most 0.14 eV, in 122 cases, and in r²SCAN+rVV10 by a mean 0.02 eV (1% of their mean size) and at most 0.15 eV, in 122 cases. It didn't repeat the formation energies.", "On lattice sites, a larger slab moved those differences in rev-vdW-DF2 by a mean 0.11 eV (13% of their mean size) and at most 0.53 eV, in 18 cases, and the formation energies by a mean 0.09 eV (5% of their mean size) and at most 0.59 eV, in 20 cases.", "Between the atoms, a larger slab moved those differences in rev-vdW-DF2 by a mean 0.08 eV (4% of their mean size) and at most 0.37 eV, in 9 cases, and the formation energies by a mean 0.05 eV (4% of their mean size) and at most 0.20 eV, in 9 cases.", "With three times the starts, on the same potential, 1 of 119 states and 1 of 15 tops were new or over 0.05 eV lower."], "states": {"on the face": {"mean_formation_energy_eV": {"from": "HF less ½ H2, in the gas", "rev-vdW-DF2": -1.33, "RPBE": -1.08, "BEEF-vdW": -1.3, "r²SCAN+rVV10": -1.42, "range": "0.34 eV, 27% of their mean size", "signs": "agree"}, "in_rev-vdW-DF2": {"depth_Å": -1.65, "height_over_the_clean_face's_outermost_atoms_Å": 1.7, "nearest_neighbours_Å": {"Si": [1.65]}, "nearest_other_guest_Å": 4.41, "bader_charge_e": -0.86, "largest_move_of_a_film_atom_Å": 0.31, "strain_energy_of_the_film_without_its_guests_on_the_structures_mesh_eV": 0.45, "wavenumbers_cm-1": "92 108 582", "it_and_its_neighbours_Å": "F 0.00 0.00 1.70; Si -0.50 -0.11 0.13; F -3.39 -2.65 0.67; F -4.19 0.95 0.68"}}, "shallow": {"energy_over_that_on_the_face_eV": {"rev-vdW-DF2": 2.73, "RPBE": 3.01, "BEEF-vdW": 2.91, "r²SCAN+rVV10": 2.71, "range": "0.30 eV, 11% of their mean size", "signs": "agree"}, "in_rev-vdW-DF2": {"depth_Å": 1.88, "height_over_the_clean_face's_outermost_atoms_Å": -2.83, "nearest_neighbours_Å": {"Si": [1.75], "Zr": [2.17]}, "nearest_other_guest_Å": 3.85, "bader_charge_e": -0.95, "largest_move_of_a_film_atom_Å": 0.65, "strain_energy_of_the_film_without_its_guests_on_the_structures_mesh_eV": 1.91, "wavenumbers_cm-1": "209 243 487", "it_and_its_neighbours_Å": "F 0.00 0.00 -2.83; Si -0.95 -0.22 -4.29; Zr 0.30 0.05 -0.68; F -1.35 -0.31 0.76; F -2.16 3.29 0.77"}}, "deep": {"energy_over_that_on_the_face_eV": {"rev-vdW-DF2": 2.72, "RPBE": 2.98, "BEEF-vdW": 2.9, "r²SCAN+rVV10": 2.68, "range": "0.30 eV, 11% of their mean size", "signs": "agree"}, "in_rev-vdW-DF2": {"depth_Å": 2.97, "height_over_the_clean_face's_outermost_atoms_Å": -4.03, "nearest_neighbours_Å": {"Si": [1.77], "Zr": [2.19, 2.31]}, "nearest_other_guest_Å": 4.82, "bader_charge_e": -0.94, "largest_move_of_a_film_atom_Å": 0.86, "strain_energy_of_the_film_without_its_guests_on_the_structures_mesh_eV": 2.0, "wavenumbers_cm-1": "182 302 491", "it_and_its_neighbours_Å": "F 0.00 0.00 -4.03; Si 1.24 1.05 -3.35; Zr -0.56 -2.04 -4.59; Zr -1.37 1.79 -4.55; F 1.16 -3.41 0.81; F 0.33 0.11 0.78"}}}, "barriers": {"rates": "By transition-state theory for one atom, at kT/h over the highest in free energy of the top and the two states, with no tunnelling or count of equivalent paths. Only that atom vibrates, harmonically and as in rev-vdW-DF2, with modes under 50 cm⁻¹ raised to that. At a top it has the two modes across its own motion.", "°C": [200, 300, 400], "from the face to the shallow state": {"route": "PET-MAD's route has 2 saddles, of which DFT tried the highest 2. DFT tried the tops of 3 routes.", "inward": {"barrier_eV": {"rev-vdW-DF2": 3.49, "RPBE": 3.76, "BEEF-vdW": 3.67, "r²SCAN+rVV10": 3.59, "range": "0.27 eV, 7% of their mean size"}, "rev-vdW-DF2_zero_point_change_to_the_top_eV": 0.0, "rev-vdW-DF2_prefactor_at_300_°C_per_s": "1.3e+12", "log10_rate_constant_per_s": {"rev-vdW-DF2": [-25.1, -18.6, -14.0], "RPBE": [-27.9, -20.9, -16.0], "BEEF-vdW": [-26.9, -20.1, -15.3], "r²SCAN+rVV10": [-26.1, -19.4, -14.8], "range": [2.8, 2.3, 2.0]}}, "outward": {"no_single_barrier_or_rate": "In rev-vdW-DF2 on the structures' mesh, the route passes a minimum 0.49 eV under this state, at a depth of 1.5 Å, from which it has to climb 1.28 eV. That minimum would hold the atom, and the top's height wouldn't give the time that this way takes.", "top_over_this_state_eV": {"rev-vdW-DF2": 0.77, "RPBE": 0.74, "BEEF-vdW": 0.75, "r²SCAN+rVV10": 0.88, "range": "0.14 eV, 18% of their mean size"}}, "top_in_rev-vdW-DF2": {"depth_Å": 0.85, "height_over_the_clean_face's_outermost_atoms_Å": -1.92, "nearest_neighbours_Å": {"Si": [1.73], "Zr": [2.17]}, "nearest_other_guest_Å": 3.7, "bader_charge_e": -0.96, "largest_move_of_a_film_atom_Å": 0.84, "strain_energy_of_the_film_without_its_guests_on_the_structures_mesh_eV": 1.89, "wavenumbers_cm-1": "258 503", "it_and_its_neighbours_Å": "F 0.00 0.00 -1.92; Si 1.47 0.87 -2.14; Zr -2.01 0.16 -1.11; F 1.93 -1.35 0.94; F 0.92 2.81 0.84"}, "minima_on_its_two_sides_in_rev-vdW-DF2": {"outer": {"is": "on the face", "depth_Å": -1.66, "eV_against_the_top_on_the_structures_mesh": -3.47}, "inner": {"is": "with a further guest on another site", "depth_Å": 1.51, "eV_against_the_top_on_the_structures_mesh": -1.28}}}, "from the shallow state to the deep state": {"route": "PET-MAD's route has 2 saddles, of which DFT tried the highest 2. DFT tried the tops of 3 routes.", "inward": {"no_single_barrier_or_rate": "In rev-vdW-DF2 on the structures' mesh, the route passes a minimum 0.49 eV under this state, at a depth of 1.5 Å, from which it has to climb 0.99 eV. That minimum would hold the atom, and the top's height wouldn't give the time that this way takes.", "top_over_this_state_eV": {"rev-vdW-DF2": 0.48, "RPBE": 0.34, "BEEF-vdW": 0.43, "r²SCAN+rVV10": 0.56, "range": "0.22 eV, 49% of their mean size"}}, "outward": {"barrier_eV": {"rev-vdW-DF2": 0.49, "RPBE": 0.37, "BEEF-vdW": 0.45, "r²SCAN+rVV10": 0.59, "range": "0.22 eV, 46% of their mean size"}, "rev-vdW-DF2_zero_point_change_to_the_top_eV": -0.02, "rev-vdW-DF2_prefactor_at_300_°C_per_s": "6.3e+12", "log10_rate_constant_per_s": {"rev-vdW-DF2": [7.8, 8.7, 9.3], "RPBE": [9.1, 9.8, 10.2], "BEEF-vdW": [8.2, 9.0, 9.6], "r²SCAN+rVV10": [6.7, 7.8, 8.6], "range": [2.4, 2.0, 1.6]}}, "top_in_rev-vdW-DF2": {"depth_Å": 2.12, "height_over_the_clean_face's_outermost_atoms_Å": -3.26, "nearest_neighbours_Å": {"Si": [1.74], "Zr": [2.19]}, "nearest_other_guest_Å": 4.22, "bader_charge_e": -0.95, "largest_move_of_a_film_atom_Å": 0.69, "strain_energy_of_the_film_without_its_guests_on_the_structures_mesh_eV": 1.89, "wavenumbers_cm-1": "196 445", "it_and_its_neighbours_Å": "F 0.00 0.00 -3.26; Si 0.70 1.59 -3.43; Zr -1.00 -1.35 -4.66; F -0.12 0.98 0.84; F -0.01 -3.28 1.42"}, "minima_on_its_two_sides_in_rev-vdW-DF2": {"outer": {"is": "with a further guest on another site", "depth_Å": 1.48, "eV_against_the_top_on_the_structures_mesh": -0.99}, "inner": {"is": "deep", "depth_Å": 3.0, "eV_against_the_top_on_the_structures_mesh": -0.49}}}}, "doubts": ["Some of these results are doubtful; see the notes after them."], "notes_on_the_results": {"doubts": ["The shallow state isn't the lowest that was found. A structure with a further guest on another site lies 0.49 eV lower, in rev-vdW-DF2 on the structures' mesh, and such structures weren't sought for themselves."]}, "run_times": ["rev-vdW-DF2 single points on a crystal at several volumes in VASP (6 atoms): 877 s on 16 vCPUs (AMD EPYC).", "RPBE single points on a crystal at several volumes in VASP (6 atoms): 248 s on 16 vCPUs (Intel Xeon).", "BEEF-vdW single points on a crystal at several volumes in VASP (6 atoms): 932 s on 16 vCPUs (Intel Xeon).", "r²SCAN+rVV10 single points on a crystal at several volumes in VASP (6 atoms): 2,069 s on 16 vCPUs (AMD EPYC).", "a search with the learned potential PET-MAD, 9 runs (48 to 51 atoms): 16 to 2,091 s each on 16 vCPUs (AMD EPYC, Intel Xeon).", "rev-vdW-DF2 relaxation of a slab in VASP, with the learned potential PET-MAD choosing the steps, 19 runs (48 to 51 atoms): 287 to 1,903 s each on 16 vCPUs (AMD EPYC, Intel Xeon).", "rev-vdW-DF2 single point on a slab in VASP, with Bader's charges by critic2, 8 runs (48 to 51 atoms): 387 to 574 s each on 16 vCPUs (AMD EPYC, Intel Xeon).", "RPBE, BEEF-vdW and r²SCAN+rVV10 single points on a slab in VASP, 6 runs (48 to 51 atoms): 1,363 to 2,767 s each on 16 vCPUs (AMD EPYC, Intel Xeon).", "rev-vdW-DF2 test for spin in VASP (48 atoms): 939 s on 16 vCPUs (AMD EPYC).", "rev-vdW-DF2 test for spin, force constants of a guest, and single point without it in VASP, 5 runs (51 atoms): 1,150 to 4,251 s each on 16 vCPUs (AMD EPYC, Intel Xeon).", "rev-vdW-DF2 search for a saddle in VASP, with the learned potential PET-MAD choosing the steps, 8 runs (51 atoms): 902 to 3,189 s each on 16 vCPUs (AMD EPYC, Intel Xeon).", "rev-vdW-DF2 relaxations from a saddle's two sides in VASP, with the learned potential PET-MAD choosing the steps, 2 runs (51 atoms): 3,114 to 5,744 s each on 16 vCPUs (AMD EPYC).", "rev-vdW-DF2 relaxation of a molecule, and its single points in four functionals, in VASP, 2 runs (2 atoms): 132 to 278 s each on 16 vCPUs (AMD EPYC, Intel Xeon)."]}